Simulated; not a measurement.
{"formula": "K6Si2OS6", "space_group": "P2_1/c", "property": "electric field gradients and quadrupole couplings", "method": {"name": "r²SCAN+rVV10", "program": "dft", "known_error": "In our tests on 74 crystals, 83 quadrupole couplings of various elements lay typically 10% from the measured ones, and within 25% four times in five, though small ones can be far off."}, "notes": ["The gradients are for atoms at rest. Vzz is the tensor's principal value of largest size. A coupling is the size of eQVzz/h, for the isotope's tabulated quadrupole moment Q (Stone, IAEA, INDC(NDS)-0833, 2021). A site's number counts its element's sites in the structure's order.", "The remaining notes are on the crystal's structure and ground state.", "The gap in r²SCAN+rVV10 is typically 20 to 30% too narrow, by our tests."], "caution": "Some of these results are doubtful; see the notes after them.", "values": {"sites": {"K1": {"Vzz_1e21_V_per_m2": 1.58, "asymmetry": 0.77, "Vzz_axis": "at 67° to its shortest bond (to S)", "isotope": "39K", "quadrupole_coupling_size_MHz": 2.31, "highest_NQR_line_MHz": 1.26}, "K2": {"Vzz_1e21_V_per_m2": -1.7, "asymmetry": 0.17, "Vzz_axis": "at 30° to its shortest bond (to S)", "isotope": "39K", "quadrupole_coupling_size_MHz": 2.48, "highest_NQR_line_MHz": 1.25}, "K3": {"Vzz_1e21_V_per_m2": -2.23, "asymmetry": 0.9, "Vzz_axis": "at 15° to its shortest bond (to S)", "isotope": "39K", "quadrupole_coupling_size_MHz": 3.25, "highest_NQR_line_MHz": 1.83}, "Si": {"Vzz_1e21_V_per_m2": 0.84, "asymmetry": 0.18}, "O": {"Vzz_1e21_V_per_m2": 9.68, "asymmetry": 0.12, "isotope": "17O", "quadrupole_coupling_size_MHz": 5.99, "highest_NQR_line_MHz": 1.79}, "S1": {"Vzz_1e21_V_per_m2": 10.2, "asymmetry": 0.2, "isotope": "33S", "quadrupole_coupling_size_MHz": 17.1, "highest_NQR_line_MHz": 8.59}, "S2": {"Vzz_1e21_V_per_m2": 10.6, "asymmetry": 0.15, "isotope": "33S", "quadrupole_coupling_size_MHz": 17.8, "highest_NQR_line_MHz": 8.92}, "S3": {"Vzz_1e21_V_per_m2": 10.2, "asymmetry": 0.07, "isotope": "33S", "quadrupole_coupling_size_MHz": 17.1, "highest_NQR_line_MHz": 8.58}}}, "structure": {"cell": {"a": 8.623, "b": 11.625, "c": 8.285, "beta": 111.44}, "sites": [["K", "4e", 0.0494, 0.2195, 0.6916], ["K", "4e", 0.2692, 0.5629, 0.2821], ["K", "4e", 0.4954, 0.1707, 0.4892], ["Si", "4e", 0.1851, 0.5106, 0.6508], ["O", "2a", 0, 0, 0], ["S", "4e", 0.1623, 0.0237, 0.3925], ["S", "4e", 0.259, 0.682, 0.6312], ["S", "4e", 0.3313, 0.1161, 0.0885]], "relaxed_in": "r²SCAN+rVV10", "starting_structure": "a calculated one from the Materials Project"}, "ground_state": {"method": "r²SCAN+rVV10", "program": "dft", "energy_above_hull_meV_per_atom": 0, "magnetic_order": "none"}, "notes_on_the_results": {"notes": ["Where the asymmetry is near 1, Vzz's sign and axis say little."]}, "run_times": {"this_property": ["r²SCAN+rVV10 single point with electric field gradients (30 atoms, 48 k-points): 17 s on 16 vCPUs (AMD EPYC)."]}}